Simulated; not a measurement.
{"formula": "La3Pd9PtB2", "space_group": "P-3m1", "property": "relaxed structure and formation energy", "method": {"name": "r²SCAN", "program": "dft", "known_error": "On alloys and other crystals with few anions or none in our tests, it missed measured formation enthalpies by 0.05 eV per atom and volumes by 1.5% on average. Its competing phases and elements may have used any of our builds. Put on one zero, their energies agreed within 0.13 meV per atom in nine of ten, but about one magnetic run in fifty ended in another state."}, "notes": ["A learned potential took the relaxation's first steps, and DFT finished it. No distortion of lower symmetry was looked for, except any that an order of spins or orbitals brings, so the crystal may be unstable against one.", "The values with spin–orbit coupling rest on a further run, with no atom moved. All the others leave it out.", "The hull is built from a list of measured and predicted phases of these elements, in the same method. Most of those were relaxed by a learned potential and then loosely by DFT, which in a few left the potential's cell as it was.", "In our tests the cohesive energies of 22 transition metals missed by 0.4 eV per atom on average, and a compound carries its elements' errors in proportion.", "The states at the Fermi level are averaged over about 0.1 eV.", "A label such as La1 counts that element's sites, in the structure's order.", "Our list of phases has no other structure of this formula, so none was compared."], "values": {"formation_energy_eV_per_atom": -0.679, "energy_above_hull_meV_per_atom": 82, "cohesive_energy_eV_per_atom": 5.13, "band_gap_eV": 0.0, "states_at_fermi_level_per_eV_per_atom": 0.31, "unenhanced_sommerfeld_coefficient_mJ_per_K2_per_mol_of_atoms": 0.74, "density_g_per_cm3": 9.69, "volume_Å3_per_atom": 18.17, "magnetic_order": "none", "formation_energy_with_spin_orbit_eV_per_atom": -0.674, "band_gap_with_spin_orbit_eV": 0.0, "states_at_fermi_level_with_spin_orbit_per_eV_per_atom": 0.32, "dimensions_of_bonding": 3, "is_polar": false, "nearest_neighbours_Å": {"Pd–B": 2.07, "Pd–Pt": 2.71, "La–Pd": 2.87}, "neighbours": {"La1": "12 Pd (6 at 2.87 and 6 at 3.09 Å) [cuboctahedron]", "La2": "9 Pd (6 at 3.09 and 3 at 3.58 Å), 3 Pt at 3.47 Å and 3 La at 3.89 Å", "Pd1": "2 B at 2.16 Å (180° apart), 2 La at 2.87 Å and 4 Pd at 2.87 Å", "Pd2": "1 B at 2.07 Å, 1 Pt at 2.71 Å, 6 Pd (2 at 2.86, 2 at 2.89 and 2 at 3.10 Å) and 4 La (3 at 3.09 and 1 at 3.58 Å)", "Pt": "6 Pd at 2.71 Å and 6 La at 3.47 Å [icosahedron]", "B": "6 Pd (3 at 2.07 and 3 at 2.16 Å) [BPd₆ octahedron, angles 83 to 94°]"}, "lowest_mixture_of_other_formulas": [{"formula": "LaPd4B", "space_group": "Pnma", "share_of_atoms": 0.489, "formation_energy_eV_per_atom": -0.677, "structure_is_by_analogy": true}, {"formula": "LaPd3", "space_group": "Pm-3m", "share_of_atoms": 0.365, "formation_energy_eV_per_atom": -0.82, "structure_is_from": "the Materials Project"}, {"formula": "LaPt3B", "space_group": "P4mm", "share_of_atoms": 0.111, "formation_energy_eV_per_atom": -0.98, "structure_is_by_analogy": true}, {"formula": "LaB6", "space_group": "Pm-3m", "share_of_atoms": 0.035, "formation_energy_eV_per_atom": -0.628, "structure_is_from": "the Materials Project"}], "energy_above_that_mixture_meV_per_atom": 82}, "structure": {"cell": {"a": 5.744, "c": 9.538}, "sites": [["La", "1a", 0, 0, 0], ["La", "2d", "1/3", "2/3", 0.3933], ["Pd", "3e", 0.5, 0, 0], ["Pd", "6i", 0.1657, 0.8343, 0.7256], ["Pt", "1b", 0, 0, 0.5], ["B", "2d", "1/3", "2/3", 0.8545]], "relaxed_in": "r²SCAN", "before_relaxation": {"source": "a calculated one from the Alexandria database", "space_group": "P-3m1", "cell": {"a": 5.796, "c": 9.564}, "sites": [["La", "1a", 0, 0, 0], ["La", "2d", "1/3", "2/3", 0.3932], ["Pd", "3e", 0.5, 0, 0], ["Pd", "6i", 0.1656, 0.8344, 0.726], ["Pt", "1b", 0, 0, 0.5], ["B", "2d", "1/3", "2/3", 0.8552]]}}, "notes_on_the_results": {"notes": ["The formation energy is relative to double hcp La, fcc Pd (ferromagnetic in r²SCAN, unlike the real metal; the moments lower that metal by about 10 meV per Pd atom), fcc Pt and α-rhombohedral B.", "No lower state came from starting with parallel spins."]}, "run_times": {"relaxation_and_ground_state": ["The learned potential PET-MAD, first guess at the structure, which DFT may not use (15 atoms): 14 s on 4 vCPUs (AMD EPYC).", "r²SCAN single point, 4 runs (15 atoms): from 17 s (144 k-points, light settings) to 33 s (144 k-points, spin-polarised, light settings) on 4 vCPUs (Intel Xeon), summing to 1.7 min.", "r²SCAN single point (15 atoms, 450 k-points): 34 s on 16 vCPUs (Intel Xeon).", "r²SCAN relaxation (15 atoms, 196 k-points, 5 steps): 18 s on 16 vCPUs (Intel Xeon).", "r²SCAN single point with band energies (15 atoms, 196 k-points, bands at 117 k-points): 21 s on 16 vCPUs (Intel Xeon).", "r²SCAN single point with density of states (15 atoms, 75 k-points, 600-point k-mesh for the density of states): 15 s on 16 vCPUs (Intel Xeon).", "r²SCAN+SOC single point with density of states (15 atoms, 75 k-points, 600-point k-mesh for the density of states): 50 s on 16 vCPUs (Intel Xeon).", "Together these used 44 vCPU-minutes."]}}